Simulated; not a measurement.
{"formula": "Na2TlInF6", "space_group": "R3", "property": "electric field gradients and quadrupole couplings", "method": {"name": "r²SCAN", "program": "dft", "known_error": "In our tests on 74 crystals, 83 quadrupole couplings of various elements lay typically 10% from the measured ones, and within 25% four times in five, though small ones can be far off."}, "notes": ["The gradients are for atoms at rest. Vzz is the tensor's principal value of largest size. A coupling is the size of eQVzz/h, for the isotope's tabulated quadrupole moment Q (Stone, IAEA, INDC(NDS)-0833, 2021). A site's number counts its element's sites in the structure's order.", "Spin–orbit coupling is left out, which can move the gradients at and beside Tl and In. In our tests it moved some heavy elements' by next to nothing, and Bi's in Bi₂Se₃ by over half.", "We haven't compared a gradient at Tl with measurement, so the known error doesn't cover it.", "The remaining notes are on the crystal's structure and ground state.", "Without spin–orbit coupling, the gap in r²SCAN of a halide of Tl or Pb is typically about 10% too narrow.", "With spin–orbit coupling a gap in r²SCAN is usually too narrow, so it needn't be nearer the real one than the gap without."], "values": {"sites": {"Na1": {"Vzz_1e21_V_per_m2": 0.56, "asymmetry": 0.0, "isotope": "23Na", "quadrupole_coupling_size_MHz": 1.41, "highest_NQR_line_MHz": 0.703}, "Na2": {"Vzz_1e21_V_per_m2": -0.091, "asymmetry": 0.0, "isotope": "23Na", "quadrupole_coupling_size_MHz": 0.228, "highest_NQR_line_MHz": 0.114}, "Tl": {"Vzz_1e21_V_per_m2": 9.28, "asymmetry": 0.0}, "In": {"Vzz_1e21_V_per_m2": 0.81, "asymmetry": 0.0, "Vzz_axis": "along c", "isotope": "115In", "quadrupole_coupling_size_MHz": 15.1, "highest_NQR_line_MHz": 2.52}, "F1": {"Vzz_1e21_V_per_m2": 7.94, "asymmetry": 0.2}, "F2": {"Vzz_1e21_V_per_m2": 5.89, "asymmetry": 0.04}}}, "structure": {"cell": {"a": 5.884, "c": 15.896}, "sites": [["Na", "3a", 0, 0, 0], ["Na", "3a", 0, 0, 0.4826], ["Tl", "3a", 0, 0, 0.2141], ["In", "3a", 0, 0, 0.6846], ["F", "9b", 0.0253, 0.3543, 0.4138], ["F", "9b", 0.0357, 0.5966, 0.2643]], "relaxed_in": "r²SCAN", "starting_structure": "a calculated one from the Alexandria database"}, "ground_state": {"method": "r²SCAN", "program": "dft", "energy_above_hull_meV_per_atom": 42, "magnetic_order": "none"}, "notes_on_the_results": {"notes": ["By Löwdin's projections, In's p orbital along the axis of Vzz holds 0.33 electrons, and the two across it 0.34 each on average. These counts move charge from anions to cations, so they compare only between sites with like neighbours, and to about 0.03 electron. In our tests an imbalance of under 0.2 electron followed the gradient poorly."]}, "run_times": {"this_property": ["r²SCAN single point with electric field gradients (10 atoms, 320 k-points): 20 s on 4 vCPUs (Intel Xeon).", "r²SCAN single point (10 atoms, 320 k-points): 28 s on 4 vCPUs (Intel Xeon).", "Together these used 3.2 vCPU-minutes."]}}